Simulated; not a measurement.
{"formula": "C26H10N4S4", "space_group": "P-1", "property": "spin–orbit splittings at the band edges", "method": {"name": "r²SCAN with spin–orbit coupling", "program": "dft", "known_error": "In our tests on 11 semiconductors with no atom heavier than tellurium, r²SCAN's split-off energies were typically 5% under the measured ones (in Carrier and Wei, arXiv:cond-mat/0403409), while its gaps are usually too narrow, and its spin splittings have had only one test against measurement (Sakano et al., arXiv:1205.3005)."}, "notes": ["The bands, and so the gap, were made self-consistent with spin–orbit coupling, with no atom moved.", "The crystal has an inversion, which with time reversal keeps every level twofold, so no band's spins are split.", "Coordinates of k are in the reciprocal axes of the conventional cell."], "caution": "The crystal's structure or ground state is in some doubt; see the notes after the results.", "structure": {"cell": {"a": 7.468, "b": 7.75, "c": 9.176, "alpha": 101.64, "beta": 99.27, "gamma": 96.9}, "sites": [["C", "2i", 0.0371, 0.0307, 0.3634], ["C", "2i", 0.0634, 0.5164, 0.3664], ["C", "2i", 0.1141, 0.4433, 0.6129], ["C", "2i", 0.1347, 0.9405, 0.5926], ["C", "2i", 0.1647, 0.8616, 0.8304], ["C", "2i", 0.1709, 0.9709, 0.4542], ["C", "2i", 0.1733, 0.3712, 0.8636], ["C", "2i", 0.1733, 0.462, 0.4754], ["C", "2i", 0.2265, 0.3866, 0.7252], ["C", "2i", 0.2456, 0.8804, 0.7064], ["C", "2i", 0.2773, 0.8008, 0.9418], ["C", "2i", 0.4009, 0.3408, 0.7093], ["C", "2i", 0.4425, 0.7748, 0.9005], ["H", "2i", 0.1097, 0.5292, 0.2625], ["H", "2i", 0.2405, 0.7746, 0.0453], ["H", "2i", 0.2988, 0.9449, 0.4194], ["H", "2i", 0.3076, 0.4322, 0.4586], ["H", "2i", 0.4429, 0.2692, 0.0374], ["N", "2i", 0.1347, 0.3583, 0.9788], ["N", "2i", 0.4561, 0.6995, 0.3006], ["S", "2i", 0.0543, 0.0814, 0.1885], ["S", "2i", 0.4624, 0.8237, 0.7285]], "relaxed_in": "r²SCAN+rVV10", "starting_structure": "a measured one from the Crystallography Open Database"}, "values": {"r²SCAN_gap_without_the_coupling_eV": 0.54, "r²SCAN_gap_with_the_coupling_eV": 0.54, "valence_top_at": "zone-boundary point k = (0.5, 0, −0.5)", "conduction_bottom_at": "zone-boundary point k = (0.5, 0.5, −0.5)", "valence_spin_splitting_meV": 0, "valence_spin_splitting_coefficient_α_eV_Å": 0, "conduction_spin_splitting_meV": 0, "conduction_spin_splitting_coefficient_α_eV_Å": 0}, "ground_state": {"method": "r²SCAN+rVV10", "program": "dft", "energy_above_hull_meV_per_atom": 326, "magnetic_order": "none"}, "notes_on_the_results": {"notes": ["Without the coupling, neither edge is a threefold level that lies clear of the other bands, so no split-off energy is given.", "The remaining notes are on the crystal's structure and ground state.", "Its volume ends 6% smaller than in the measured structure from which it began. The calculation leaves out thermal and zero-point expansion.", "In our tests on crystals of molecules, so narrow a gap in r²SCAN+rVV10 was typically 25 to 40% narrower than HSE06's, which may itself be too narrow."]}, "run_times": {"this_property": ["r²SCAN single point, 2 runs (44 atoms): 6 s (18 k-points) and 19 s (96 k-points) on 16 vCPUs (AMD EPYC).", "r²SCAN single point with band energies, 3 runs (44 atoms, 48 k-points): from 13 s (bands at 60 k-points) to 28 s (bands at 179 k-points) on 16 vCPUs (AMD EPYC), summing to 55 s.", "r²SCAN+SOC single point with band energies (44 atoms, 36 k-points, with a search for the band edges over many further k-points): 21 s on 16 vCPUs (AMD EPYC).", "Together these used 27 vCPU-minutes."]}}